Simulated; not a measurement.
{"formula": "LiYF4", "space_group": "I4_1/a", "property": "infrared spectrum", "method": {"name": "r²SCAN, from the harmonic vibrations at Γ and the Born charges", "program": "dft", "known_error": "In our tests of r²SCAN on 200 measured infrared and Raman lines of 41 crystals, half of the frequencies were within 1.6% and nine in ten within 7%, soft ones worst, but no intensity was compared with a measurement."}, "notes": ["By symmetry, the optical modes are 3Ag + 5Bg + 5Eg, seen in Raman spectra alone; 4Au + 4Eu, seen in infrared spectra alone; and 3Bu, seen in neither.", "The lines are at their harmonic, transverse frequencies. Stability away from Γ wasn't calculated. Intensities are areas, averaged over directions and for a mole of the formula as it's written. A relative one has the largest as 100, and is null where symmetry forbids the line. Brackets give the direction of the field that is absorbed. Only the main shares of the kinetic energy are given.", "The remaining notes are on the crystal's structure and ground state.", "The gap of a halide in r²SCAN is typically 25 to 35% too narrow, by our tests."], "caution": "The crystal's structure or ground state is in some doubt; see the notes after the results.", "values": {"infrared_active_lines": 8, "strongest_line_cm-1": 450, "its_intensity_km_per_mol": 504, "total_intensity_km_per_mol": 1826, "highest_polar_longitudinal_frequency_cm-1": 587, "lines": [{"frequency_cm-1": 142, "symmetry": "Eu (⊥ c)", "relative_intensity": 29, "raman_active": false, "kinetic_energy": "F 89%"}, {"frequency_cm-1": 151, "symmetry": "Eg", "relative_intensity": null, "raman_active": true, "kinetic_energy": "F 66%, Y 33%"}, {"frequency_cm-1": 151, "symmetry": "Ag", "relative_intensity": null, "raman_active": true, "kinetic_energy": "F 100%"}, {"frequency_cm-1": 176, "symmetry": "Bg", "relative_intensity": null, "raman_active": true, "kinetic_energy": "F 59%, Y 22%, Li 19%"}, {"frequency_cm-1": 198, "symmetry": "Eg", "relative_intensity": null, "raman_active": true, "kinetic_energy": "Y 57%, F 39%"}, {"frequency_cm-1": 201, "symmetry": "Au (∥ c)", "relative_intensity": 24, "raman_active": false, "kinetic_energy": "F 83%"}, {"frequency_cm-1": 237, "symmetry": "Bu", "relative_intensity": null, "raman_active": false, "kinetic_energy": "F 100%"}, {"frequency_cm-1": 243, "symmetry": "Bg", "relative_intensity": null, "raman_active": true, "kinetic_energy": "Y 51%, F 46%"}, {"frequency_cm-1": 253, "symmetry": "Au (∥ c)", "relative_intensity": 25, "raman_active": false, "kinetic_energy": "F 42%, Y 38%, Li 20%"}, {"frequency_cm-1": 262, "symmetry": "Ag", "relative_intensity": null, "raman_active": true, "kinetic_energy": "F 100%"}, {"frequency_cm-1": 293, "symmetry": "Eu (⊥ c)", "relative_intensity": 44, "raman_active": false, "kinetic_energy": "F 79%, Y 17%"}, {"frequency_cm-1": 323, "symmetry": "Eg", "relative_intensity": null, "raman_active": true, "kinetic_energy": "F 96%"}, {"frequency_cm-1": 327, "symmetry": "Eu (⊥ c)", "relative_intensity": 65, "raman_active": false, "kinetic_energy": "F 77%, Y 22%"}, {"frequency_cm-1": 329, "symmetry": "Bg", "relative_intensity": null, "raman_active": true, "kinetic_energy": "F 73%, Li 16%"}, {"frequency_cm-1": 358, "symmetry": "Bu", "relative_intensity": null, "raman_active": false, "kinetic_energy": "F 100%"}, {"frequency_cm-1": 364, "symmetry": "Au (∥ c)", "relative_intensity": 74, "raman_active": false, "kinetic_energy": "F 56%, Li 41%"}, {"frequency_cm-1": 370, "symmetry": "Au (∥ c)", "relative_intensity": 0, "raman_active": false, "kinetic_energy": "F 75%, Li 24%", "motion": "stretches Li–F"}, {"frequency_cm-1": 371, "symmetry": "Eg", "relative_intensity": null, "raman_active": true, "kinetic_energy": "F 67%, Li 23%"}, {"frequency_cm-1": 377, "symmetry": "Bg", "relative_intensity": null, "raman_active": true, "kinetic_energy": "F 85%"}, {"frequency_cm-1": 429, "symmetry": "Ag", "relative_intensity": null, "raman_active": true, "kinetic_energy": "F 100%"}, {"frequency_cm-1": 436, "symmetry": "Bg", "relative_intensity": null, "raman_active": true, "kinetic_energy": "Li 60%, F 36%", "motion": "stretches Li–F"}, {"frequency_cm-1": 448, "symmetry": "Bu", "relative_intensity": null, "raman_active": false, "kinetic_energy": "F 100%"}, {"frequency_cm-1": 450, "symmetry": "Eu (⊥ c)", "relative_intensity": 100, "raman_active": false, "kinetic_energy": "Li 88%", "motion": "stretches Li–F"}, {"frequency_cm-1": 473, "symmetry": "Eg", "relative_intensity": null, "raman_active": true, "kinetic_energy": "Li 67%, F 33%", "motion": "stretches Li–F"}]}, "structure": {"origin_choice": 2, "cell": {"a": 5.158, "c": 10.73}, "sites": [["Li", "4a", 0, 0.25, 0.125], ["Y", "4b", 0, 0.25, 0.625], ["F", "16f", 0.1638, 0.0305, 0.794]], "relaxed_in": "r²SCAN", "starting_structure": "a calculated one from the Materials Project"}, "ground_state": {"method": "r²SCAN", "program": "dft", "energy_above_hull_meV_per_atom": 0, "magnetic_order": "none"}, "notes_on_the_results": {"notes": ["Only a few kinds of bond are examined in naming a mode's motion, so it may also stretch others. The measured lines, matched by symmetry and order, are as quoted by Minisini et al. (arXiv:cond-mat/0504157).", "The Born charges, as means over directions and each element's atoms, are 1.10 for Li, 3.55 for Y and −1.16 for F. A line's dipole needn't follow from the mean Born charges, since their principal values run from −1.57 to −0.75 for F.", "The remaining notes are on the crystal's structure and ground state.", "The crystal's relaxation began in space group C2/c with 12 atoms in the primitive cell, and ended within 0.03 Å of the higher symmetry of space group I4_1/a.", "Learned potentials relaxed some other structures of this formula and put them higher, and DFT didn't calculate them, so one may still be lower."]}, "run_times": {"this_property": ["r²SCAN DFPT Γ-point phonons, permittivity and Born charges with their ground state (12 atoms, 75 k-points, further k-points of its own for the field's response): 26 s on 16 vCPUs (Intel Xeon)."]}}